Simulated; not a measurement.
{"formula": "K3B6O10Cl", "space_group": "R3m", "property": "relaxed structure and ground state", "method": {"name": "PBE", "program": "dft", "in_general": "The crystal is relaxed with density functional theory in a plane-wave PAW code, using PBE, a GGA functional, with spin. DFT starts from a learned potential's guess (PET-MAD or PET-OMat) where that lies near the starting structure, and from the starting structure too where the guess goes far. A few collinear magnetic orders are tried wherever a moment survives, and the relaxation keeps the starting symmetry unless such an order lowers it. All this is at 0 K, for perfectly ordered crystals, without zero-point energy, spin–orbit coupling, a Hubbard U or long-range dispersion forces."}, "values": {"volume_Å3_per_atom": 13.53, "density_g_per_cm3": 2.32, "formation_energy_eV_per_atom": -2.375, "band_gap_eV": 5.38, "least_direct_gap_eV": 5.38, "magnetic_order": "none"}, "structure": {"cell": {"a": 10.159, "c": 9.083}, "sites": [["K", "9b", 0.1543, 0.8457, 0], ["B", "9b", 0.1496, 0.8504, 0.5523], ["B", "9b", 0.2457, 0.7543, 0.3354], ["O", "3a", 0, 0, 0.6637], ["O", "9b", 0.221, 0.779, 0.4887], ["O", "18c", 0.1003, 0.4326, 0.2566], ["Cl", "3a", 0, 0, 0.2003]], "relaxed_in": "PBE", "starting_structure": "a measured one from the Crystallography Open Database", "before_relaxation": {"space_group": "R3m", "cell": {"a": 10.062, "c": 8.836}, "sites": [["K", "9b", 0.1538, 0.8462, 0], ["B", "9b", 0.1508, 0.8492, 0.5546], ["B", "9b", 0.2459, 0.7541, 0.336], ["O", "3a", 0, 0, 0.6602], ["O", "9b", 0.2232, 0.7768, 0.4936], ["O", "18c", 0.0991, 0.4316, 0.2577], ["Cl", "3a", 0, 0, 0.2112]]}}, "measured": ["Measured at an unlisted temperature: a = 10.062 Å and c = 8.836 Å (Wu et al., Journal of the American Chemical Society, 2011; COD 4106144). The relaxed volume is 4.8% larger. In the measured cell, the relaxed fractional coordinates put every atom within 0.08 Å of its measured place."], "notes_on_the_results": {"notes": ["Relaxed K₃B₆O₁₀Cl: space group R3m, 20 atoms in the primitive cell, 13.53 Å³ per atom, 2.32 g/cm³", "Neighbours: K has 6 O (2 at 2.80, 2 at 2.83 and 2 at 2.92 Å) and 2 Cl at 3.27 and 3.37 Å. B1 has 3 O (2 at 1.37 and 1 at 1.38 Å). B2 has 4 O (1 at 1.46, 2 at 1.47 and 1 at 1.54 Å). O1 has 3 B at 1.54 Å. O2 and O3 have 2 B at 1.37 to 1.47 Å (125 to 132° apart) and 2 K at 2.80 to 2.92 Å. Cl has 6 K (3 at 3.27 and 3 at 3.37 Å). The shortest K–B distance is 3.18 Å.", "Formation energy: −2.375 eV per atom, from bcc K (space group Im-3m), α-rhombohedral B (space group R-3m), O₂ molecules and Cl₂ molecules.", "Magnetism: no moments survive from a start with parallel spins.", "Band gap (PBE): 5.38 eV, direct, at Γ."]}, "run_times": {"this_calculation": ["PBE single point, 2 runs (20 atoms): 11 s (54 k-points, spin-polarised) and 12 s (175 k-points) on 4 vCPUs (AMD EPYC).", "PBE relaxation (20 atoms, 54 k-points, 7 steps): 11 s on 4 vCPUs (AMD EPYC).", "PBE single point with band energies, 2 runs (20 atoms, 54 k-points): 6 s (bands at 3 k-points) and 10 s (bands at 39 k-points) on 4 vCPUs (AMD EPYC).", "Together these used 3.3 vCPU-minutes."]}}